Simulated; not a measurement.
{"formula": "Fe5Si3", "space_group": "Im-3m", "property": "magnetocrystalline anisotropy and orbital moments", "method": {"name": "r²SCAN with spin–orbit coupling, by second variation with a local stand-in for r²SCAN's exchange–correlation kernel in the spins' response", "program": "dft", "known_error": "We haven't tested its orbital moments against measurements."}, "notes": ["Orbital moments are means over a site's atoms, within atomic spheres, in second variation, and positive where parallel to the atom's spin.", "The finest k-mesh has 512 points, with 57 empty bands and a smearing of 0.1 eV.", "An element's sites are numbered as they come in the structure.", "The remaining notes are on the crystal's structure and ground state.", "r²SCAN puts the magnetic metals Cr, Fe and Co too low in energy beside many of their compounds, so one that has been made can seem unstable, most of all where that element is among its competing phases.", "r²SCAN can give a metal moments that are too large, or that the real one lacks, and can choose the wrong order."], "caution": "The crystal's structure or ground state is in some doubt; see the notes after the results.", "structure": {"cell": {"a": 5.493}, "sites": [["Fe", "2a", 0, 0, 0], ["Fe", "8c", 0.25, 0.25, 0.25], ["Si", "6b", 0, 0.5, 0.5]], "relaxed_in": "r²SCAN", "starting_structure": "a calculated one from the Alexandria database"}, "values": {"anisotropy_constant_MJ_per_m3": null, "spin_magnetisation_T": 0.56, "orbital_moments_μB": {"spins along a": {"Fe1": 0.04, "Fe2": -0.014}}}, "measured": ["Measured on Fe5Si3 (P63/mcm): saturation magnetisation 0.75 T."], "ground_state": {"method": "r²SCAN", "program": "dft", "energy_above_hull_meV_per_atom": 44, "magnetic_order": "ferromagnetic"}, "notes_on_the_results": {"notes": ["Spin–orbit coupling is added to the collinear state by second variation. In r²SCAN the spin moments within atomic spheres are Fe1 2.76, Fe2 0.40, Si −0.04 μB.", "The crystal and its order are cubic, so to second order in the coupling no direction is favoured. The fourth-order constant that is left isn't calculated. In a metal it is usually some hundredths of a MJ/m³, but can be much more where an atom has a large orbital moment.", "The remaining notes are on the crystal's structure and ground state.", "Another structure of this formula, a measured one (COD 9009219) in space group P6_3/mcm, lies 37 meV per atom below the crystal."]}, "run_times": {"this_property": ["r²SCAN single point with force-theorem magnetic anisotropy (8 atoms, 8×8×8 k-mesh, spin-polarised): 25 s on 4 vCPUs (AMD EPYC)."]}}